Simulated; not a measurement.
{"formula": "C18H8N5S2", "space_group": "P2_1/m", "property": "magnetic ground state among collinear orders", "method": {"name": "r²SCAN+rVV10", "program": "dft", "known_error": "On metals with no moment on V to Ni or in an f shell in our tests, it told rightly whether a magnet has a net moment or is an antiferromagnet in 4 of 7, gave moments to 7 of 18 that have no magnetic order, and made weak magnets' moments several times too large. Its competing phases and elements may have used any of our builds. Put on one zero, their energies agreed within 0.13 meV per atom in nine of ten, but about one magnetic run in fifty ended in another state."}, "notes": ["The moments are spins alone, and a site's is that within a sphere whose radius is about 0.4 of its atom's shortest bond.", "A label such as N1 counts that element's sites, in the structure's order.", "The polarisation is averaged over about 0.1 eV.", "Without a U, r²SCAN+rVV10 can turn an insulating salt or complex with moments into a metal."], "caution": "Some of these results are doubtful; see the notes after them.", "values": {"magnetic_order": "ferromagnetic", "kind_of_order_is_decided_in_this_method": false, "net_moment_μB_per_formula_unit": 0.36, "magnetisation_T": 0.011, "site_moments_μB": {"N1": 0.1}, "spin_polarisation_at_fermi_level_percent": 45, "list_of_orders": [{"order": "parallel spins", "energy_meV_per_magnetic_atom": 0}, {"order": "no moments", "energy_meV_per_magnetic_atom": 20}]}, "structure": {"cell": {"a": 3.693, "b": 12.375, "c": 16.222, "beta": 97.47}, "sites": [["C", "2e", 0.1206, 0.25, 0.2761], ["C", "2e", 0.2878, 0.25, 0.2024], ["C", "2e", 0.6117, 0.25, 0.0542], ["C", "2e", 0.7804, 0.25, 0.9812], ["C", "4f", 0.0289, 0.1533, 0.314], ["C", "4f", 0.1299, 0.6541, 0.0584], ["C", "4f", 0.3691, 0.1513, 0.1638], ["C", "4f", 0.3979, 0.1929, 0.6493], ["C", "4f", 0.4565, 0.6932, 0.4896], ["C", "4f", 0.4732, 0.6511, 0.9076], ["C", "4f", 0.4701, 0.1353, 0.5791], ["H", "4f", 0.3009, 0.0751, 0.1908], ["H", "4f", 0.4115, 0.5748, 0.9356], ["H", "4f", 0.394, 0.6503, 0.5441], ["H", "4f", 0.4719, 0.0479, 0.5802], ["N", "2e", 0.2776, 0.25, 0.7936], ["N", "4f", 0.0486, 0.5776, 0.0931], ["N", "4f", 0.0494, 0.5735, 0.6548], ["S", "4f", 0.3152, 0.1389, 0.7433]], "relaxed_in": "r²SCAN+rVV10", "starting_structure": "a measured one from the Crystallography Open Database"}, "ground_state": {"method": "r²SCAN+rVV10", "program": "dft", "energy_above_hull_meV_per_atom": 371}, "notes_on_the_results": {"notes": ["By their coarse meshes of k-points, the list's energies can be several meV off.", "Its volume ends 6% smaller than in the measured structure from which it began. The calculation leaves out thermal and zero-point expansion.", "The magnetic order is undecided, since no order with opposed spins was tried. The values are for parallel spins. DFT often gives a metal weak moments that the real one lacks, so this one's may not be real.", "This is the lowest state found from two collinear starts. The list's distances and energies, per magnetic atom, are from rougher runs with fewer k-points, on the structure relaxed from parallel spins. With the two compared states relaxed and with the full k-points, the best other state lies 11.8 meV per magnetic atom higher. Most of the moment lies outside the spheres of the atoms that count as magnetic, so these energies aren't couplings between those atoms' spins. The atoms that count as magnetic here are 1/5 of the N.", "The ground state's Fermi level lies about 0.2 eV above a gap of about 0.9 eV, with 2 electrons between them for every 66 atoms, and about 0.9 eV below a gap of about 1.5 eV, with 6 holes between them for every 66 atoms. It isn't a half-metal: the majority spin has a gap of 0.22 eV, but the Fermi level lies 0.10 eV below it."]}}